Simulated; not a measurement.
{"material": "perovskite SrTiO₃ with 1 Al for Ti and 1 Nb for Ti in 8 formula units, in the lowest arrangement found, stress-free", "wanted": "its permittivity, soft modes and gap, as a capacitor's dielectric", "series": ["perovskite SrTiO₃ with n times 1 Al for Ti and 1 Nb for Ti, in the lowest arrangement found, stress-free: the share changes", "perovskite SrTiO₃ with 1 M for Ti and 1 Nb for Ti in 8 formula units, in the lowest arrangement found, stress-free: M changes", "perovskite SrTiO₃ with 1 Al for Ti and 1 M for Ti in 8 formula units, in the lowest arrangement found, stress-free: M changes", "perovskite SrTiO₃ with 1 Al for Ti in 8 formula units, made neutral, in the lowest arrangement found, stress-free: what makes it neutral changes", "perovskite ATiO₃ with 1 Al for Ti and 1 Nb for Ti in 8 formula units, in the lowest arrangement found, stress-free: A changes", "perovskite SrMO₃ with 1 Al for M and 1 Nb for M in 8 formula units, in the lowest arrangement found, stress-free: M changes"], "method": "Plane-wave PAW DFT in VASP 6.6.1 (a patched build, r10), at 0 K and without spin, in a neutral periodic cell, Sr₈Ti₆AlNbO₂₄. It has a cutoff of 600 eV, mostly the GW potentials, a correction for Pulay stress, and 8 k-points, moved a quarter of a step off Γ. The learned potential PET-MAD relaxed all 3 distinct arrangements of the added and missing atoms. It then searched for distortions from 40 shaken starts, and PBEsol relaxed its lowest 3 minima and went on from the lowest. As the cell repeats, its added Nb and Al atoms form endless rows of sites under 4 Å apart. Each functional relaxed the atoms and the lattice itself, and went on downhill wherever a vibration at Γ was unstable, alone or with a strain, whose stiffness was taken from the learned potential. So only distortions with this cell's period were tried. Force constants are by central differences: along all 117 directions in PBEsol, and along the soft and polar ones (17 in r²SCAN+rVV10 and 25 in the LDA) in the others, with PBEsol's between the rest. Optical permittivities and Born charges are by perturbation theory, which VASP doesn't have for meta-GGAs. So each permittivity that is labelled r²SCAN+rVV10 has that functional's structure and forces, but PBEsol's optical part and Born charges on that structure. For fields of 1 MV/cm, the atoms are relaxed at fixed strain under the field's forces on their zero-field Born charges, with the symmetry that the field leaves. Gaps are on a finer mesh through Γ. A hybrid's is for the r²SCAN+rVV10 structure, as PBEsol's gap there plus the hybrid's change from it on a coarse mesh. The dielectric-dependent hybrid is PBE0 with its share of exact exchange set to 1 over PBEsol's mean optical permittivity there.", "definitions": "Permittivities are relative and at fixed strain, for one domain with classical ions at 0 K, and have no part from moving walls, hopping defects or carriers. a, b and c are the conventional axes of the ideal perovskite structure, as this cell deforms them. Where it shears them, values along a, b and c are along the three perpendicular directions that lie nearest to them. A mean is a third of the trace. A numerical range is for every force constant being 0.1 eV/Å² stiffer or softer, and a permittivity is given as over a value where a direction that carries a dipole is too flat to resolve. The permittivity between two fields is the change in electric displacement over the change in field, each applied to the relaxed cell. An axis's soft mode is the lowest transverse vibration that gives at least a tenth of the ions' permittivity along it, or else the one that gives most. Where several give about a tenth, a slight change in the forces can change which that is. A negative frequency is an imaginary one. A polar distortion is one that allows a polarisation which the ions on their ideal sites wouldn't, and may be only a dopant's off-centring. Shifts are from the nearest ideal sites, less the anions' mean shift. Their polarisation has no part from the electrons, and includes that of the atoms that move around a dopant or vacancy, which isn't ferroelectricity. Space groups hold within 0.012 Å, and coordinations are Hoppe's effective ones. A cell's framework is the bonds of the cations on Ti's sites, up to 1.3 times each one's mean length. The cell counts as its phase while it keeps most of the ideal framework's bonds, gains few others, and keeps roughly its shape, so it may be tilted, distorted, or rebuilt around a dopant.", "known_errors": ["Against measurements, where the first method is judged by marks that were set beforehand. In these checks alone, a cell with any polar distortion counts as having a 1/ε of 0, since none of the measured crystals is ferroelectric.", "1/ε of titanates and KTaO₃ at room temperature, in r²SCAN+rVV10, PBEsol and the LDA: 5 values are off by a mean 46%, 61% and 32%, or with signs −43%, −61% and −12% (mark 20%). That misses. Scored again afterwards, with each polar cell's own permittivity: 5 values are off by a mean 36%, 42% and 32%, or with signs −33%, −41% and −12%.", "1/ε of rutile, titanates and BaZrO₃ under 50 K, in r²SCAN+rVV10, PBEsol and the LDA: 6 values are off by a mean 32%, 49% and 31%, or with signs −27%, −49% and −2.7% (mark 20%). That misses.", "1/ε between undoped oxides or their axes, in r²SCAN+rVV10, PBEsol and the LDA: 20 changes are off by 23%, 24% and 26% of their mean size (mark 50%); the sign is right in 20, 20 and 20 of 20 (mark 80%). That passes. Scored again afterwards, with each polar cell's own permittivity: 20 changes are off by 24%, 26% and 26% of their mean size; the sign is right in 20, 19 and 20 of 20.", "1/ε with doping or alloying, in rutile, perovskites and MgO, where Al in rutile has only a sign, in r²SCAN+rVV10, PBEsol and the LDA: 7 changes are off by 132%, 122% and 136% of their mean size (mark 50%); the sign is right in 8, 5 and 7 of 10 (mark 80%). That misses. Scored again afterwards, with each polar cell's own permittivity: 7 changes are off by 62%, 72% and 63% of their mean size; the sign is right in 8, 6 and 7 of 10.", "Whether a crystal, alloy or strained film is ferroelectric when cold, in r²SCAN+rVV10, PBEsol and the LDA: it's right in 17, 15 and 17 of 19 (mark 80%). That passes.", "SrTiO₃'s permittivity between ±1 MV/cm at room temperature, from a fit that is probably extrapolated, and which of two directions in rutile a field lowers more, in r²SCAN+rVV10, PBEsol and the LDA: 1 value is off by 39%, 54% and 17%, or with signs 39%, 54% and 17% (mark 30%); the sign is right in 1, 1 and 1 of 1 (mark 100%). That misses.", "Undoped oxides' soft modes at room temperature, in r²SCAN+rVV10, PBEsol and the LDA: 11 values are off by a mean 17%, 27% and 15%, or with signs −14%, −27% and −9% (mark 15%). That misses.", "Undoped oxides' lattice constants at room temperature, in r²SCAN+rVV10, PBEsol and the LDA: 12 values are off by a mean 0.2%, 0.3% and 1.2%, or with signs −0.2%, −0.3% and −1.2% (mark 0.5%). That passes.", "Undoped oxides' optical permittivity, which for the first method is PBEsol's on its structure, in r²SCAN+rVV10, PBEsol and the LDA: 7 values are off by a mean 15%, 16% and 15%, or with signs 15%, 16% and 15% (mark 10%). That misses.", "Undoped oxides' gaps, mostly optical ones, in HSE06, the dielectric-dependent hybrid, r²SCAN+rVV10, PBEsol and the LDA: 18 values are off by a mean 8%, 6%, 29%, 42% and 40%, or with signs −2.6%, 3.0%, −29%, −42% and −40% (mark 10%); 11 changes are off by 38%, 20%, 38%, 48% and 43% of their mean size (mark 50%); the sign is right in 10, 11, 10, 9 and 10 of 11 (mark 80%). That passes.", "Undoped SrTiO₃ is slightly ferroelectric here in r²SCAN+rVV10 and PBEsol, but not in the LDA, so a change that undoes this can raise its permittivity. The real crystal isn't polar even when cold, because of its ions' quantum motion, which is left out here.", "A ferroelectric cell's permittivity is that of one frozen domain. So a dopant or strain that makes it more polar can lower it here, and yet raise it at room temperature, by bringing the Curie point nearer. No such permittivity has a check against measurements.", "A finer k-mesh moved a soft mode's force constant by up to 0.1 eV/Å² in rutile, anatase and SrTiO₃, which is about 3% of a permittivity of 100, and 30% of one of 1,000. Equivalent axes can differ by as much. Four cases were repeated whole on finer meshes, which moved their gaps by under 1%.", "In the first 63 repeats in Quantum ESPRESSO, with other potentials, PBEsol's 1/ε differed by a median 3%. Soft crystals differed more: KTaO₃'s permittivity was about 330 here and 2,500 there, and BaO's 109 and 75.", "A doped cell is one arrangement, and not an average over them. So the arrangement, and the cell's shape, can decide the sign of a change, and of a trend with the share.", "The learned potential slightly favours polar forms. Of the first 135 cells that were searched again from another seed, two ended lower, by 1 and 4 meV per formula unit. "], "doubts": ["Some of these results are doubtful; see the notes after them."], "static_permittivity_along_a_b_c": {"r²SCAN+rVV10": [114, 327, 113], "PBEsol": [111, 479, 110], "LDA": [168, 187, 170]}, "mean_static_permittivity": {"r²SCAN+rVV10": 185, "PBEsol": 233, "LDA": 175}, "principal_static_permittivities": {"r²SCAN+rVV10": [105, 122, 327], "PBEsol": [103, 118, 479], "LDA": [151, 187, 187]}, "optical_permittivity_along_a_b_c": {"PBEsol on the r²SCAN+rVV10 structure": [5.81, 5.93, 5.81], "PBEsol": [5.78, 5.92, 5.78], "LDA": [5.85, 5.95, 5.85]}, "along b (the most polarisable axis in PBEsol)": {"static_permittivity's_numerical_range": {"r²SCAN+rVV10": [288, 381], "PBEsol": [395, 620], "LDA": [173, 203]}, "permittivity_between_fields_of_±1_MV_per_cm": {"r²SCAN+rVV10": 148, "PBEsol": 158, "LDA": 126}, "polarisation_gained_in_each_field_uC_per_cm2": {"r²SCAN+rVV10": [13.03, 13.03], "PBEsol": [13.88, 13.88], "LDA": [11.1, 11.1]}, "energy_stored_in_each_field_J_per_cm3": {"r²SCAN+rVV10": [4.79, 4.79], "PBEsol": [4.7, 4.7], "LDA": [4.62, 4.62]}}, "soft_mode_along_a_b_c_per_cm": {"r²SCAN+rVV10": [105, 79, 106], "PBEsol": [99, 65, 100], "LDA": [80, 102, 80]}, "its_share_of_the_ions'_permittivity": {"r²SCAN+rVV10": [0.23, 0.93, 0.19], "PBEsol": [0.14, 0.88, 0.11], "LDA": [0.4, 0.66, 0.42]}, "the_cell's_lowest_and_highest_optical_vibration_per_cm": {"PBEsol": [53, 836]}, "gap_eV": {"r²SCAN+rVV10": 2.29, "PBEsol": 1.95, "LDA": 1.91, "HSE06": 3.38, "dielectric-dependent hybrid": 3.42}, "dielectric-dependent_hybrid's_share_of_exact_exchange": 0.171, "space_group": {"r²SCAN+rVV10": "Pm, with a polar distortion", "PBEsol": "Pm, with a polar distortion", "LDA": "Pm, with a polar distortion"}, "a_b_c_A": {"r²SCAN+rVV10": [3.889, 3.906, 3.889], "PBEsol": [3.883, 3.904, 3.883], "LDA": [3.843, 3.874, 3.843]}, "angles_deg": {"r²SCAN+rVV10": [90.0, 90.0, 90.0], "PBEsol": [90.0, 90.0, 90.0], "LDA": [90.0, 90.0, 90.0]}, "volume_per_formula_unit_A3": {"r²SCAN+rVV10": 59.08, "PBEsol": 58.85, "LDA": 57.22}, "mean_polar_shift_of_Ti_along_a_b_c_A": {"r²SCAN+rVV10": [-0.027, 0.0, -0.029], "PBEsol": [-0.032, 0.0, -0.035], "LDA": [-0.018, 0.0, -0.019]}, "polarisation_of_the_ions'_shifts_by_formal_charges_uC_per_cm2": {"r²SCAN+rVV10": 4.9, "PBEsol": 6.0, "LDA": 3.3}, "mean_angle_at_the_anions_that_join_octahedra_deg": {"r²SCAN+rVV10": 173.0, "PBEsol": 171.8, "LDA": 171.6}, "what_explains_them_in_r²SCAN+rVV10": {"by_element": {"Sr": {"mean_bond_A": 2.726, "shortest_bond_A": 2.619, "coordination": 11.3, "largest_shift_A": 0.09, "mean_PBEsol_born_charge_along_a_b_c_e": [2.53, 2.59, 2.54]}, "Ti": {"mean_bond_A": 1.95, "shortest_bond_A": 1.883, "coordination": 5.9, "largest_shift_A": 0.08, "mean_PBEsol_born_charge_along_a_b_c_e": [6.75, 7.23, 6.76]}, "Nb": {"mean_bond_A": 1.972, "shortest_bond_A": 1.963, "coordination": 6.0, "largest_shift_A": 0.01, "mean_PBEsol_born_charge_along_a_b_c_e": [8.18, 6.26, 8.17]}, "Al": {"mean_bond_A": 1.934, "shortest_bond_A": 1.932, "coordination": 6.0, "largest_shift_A": 0.02, "mean_PBEsol_born_charge_along_a_b_c_e": [4.08, 4.06, 4.08]}, "O": {"largest_shift_A": 0.28, "mean_PBEsol_born_charge_along_a_b_c_e": [-3.04, -3.1, -3.04]}}, "framework's_bonds": {"ideal": 48, "lost": 0, "new": 0}, "valence_edge": {"over_the_mean_potential_at_the_oxygen_cores_eV": 122.32, "elements'_shares": {"O": 0.97}}, "conduction_edge": {"over_the_mean_potential_at_the_oxygen_cores_eV": 124.61, "elements'_shares": {"Ti": 0.78, "Nb": 0.15, "O": 0.05}}}, "changes": {"from": "perovskite SrTiO₃, stress-free", "1000 over the mean static permittivity": {"r²SCAN+rVV10": 3.9, "PBEsol": 1.2, "LDA": 4.2, "methods_agree_on_the_sign": "yes"}, "the permittivity between fields of ±1 MV/cm along the most polarisable axis": {"r²SCAN+rVV10": -91.0, "PBEsol": -109.0, "LDA": -69.0, "methods_agree_on_the_sign": "yes"}, "the gap, in eV": {"r²SCAN+rVV10": -0.09, "PBEsol": -0.17, "LDA": -0.07, "HSE06": -0.11, "dielectric-dependent hybrid": 0.0, "methods_agree_on_the_sign": "too close to tell"}}, "r²SCAN+rVV10_structure": {"cell_A": [[7.778, 0.0, 0.001], [0.0, 7.812, 0.0], [0.001, 0.0, 7.778]], "fractional_positions": {"Sr": "0.9982 0.9897 0.9998; 0.9989 0.9896 0.4985; 0.9982 0.5103 0.9998; 0.9989 0.5104 0.4985; 0.4999 0.9897 0.9987; 0.4987 0.9898 0.4986; 0.4999 0.5103 0.9987; 0.4987 0.5102 0.4986", "Ti": "0.2439 0.2500 0.2482; 0.2493 0.7500 0.2493; 0.7424 0.2500 0.2447; 0.7507 0.2500 0.7434; 0.7491 0.7500 0.2493; 0.7498 0.7500 0.7490", "Nb": "0.2495 0.2500 0.7499", "Al": "0.2496 0.7500 0.7497", "O": "0.2875 0.2500 0.0015; 0.0037 0.2500 0.2182; 0.2518 0.0015 0.2500; 0.2166 0.2500 0.4998; 0.9999 0.2500 0.7875; 0.2501 0.9973 0.7503; 0.2437 0.7500 0.9986; 0.9999 0.7500 0.2567; 0.2518 0.4985 0.2500; 0.2564 0.7500 0.5012; 0.0012 0.7500 0.7437; 0.2501 0.5027 0.7503; 0.7181 0.2500 0.0025; 0.5022 0.2500 0.2855; 0.7516 0.9998 0.2520; 0.7856 0.2500 0.5038; 0.5017 0.2500 0.7165; 0.7504 0.0015 0.7518; 0.7567 0.7500 0.0015; 0.5014 0.7500 0.2433; 0.7516 0.5002 0.2520; 0.7433 0.7500 0.5000; 0.4987 0.7500 0.7565; 0.7504 0.4985 0.7518"}}, "notes_on_the_results": {"doubts": ["In PBEsol a vibration that carries a dipole is so soft that the static permittivity along b (the most polarisable axis in PBEsol) is uncertain by more than 20%.", "The functionals differ more than twofold on the static permittivity along b (the most polarisable axis in PBEsol).", "In r²SCAN+rVV10, PBEsol and the LDA the cell is polar, so its permittivity may be a frozen ferroelectric's, and far from that at room temperature."]}, "run_times": ["a search with the learned potential PET-MAD (40 atoms): 201 s on 16 vCPUs (Intel Xeon).", "PBEsol relaxation in VASP, 4 runs (40 atoms): 211 to 573 s each on 32 vCPUs (AMD EPYC).", "PBEsol forces on displaced atoms in VASP, 8 runs (40 atoms): 1,042 to 2,208 s each on 32 vCPUs (AMD EPYC, Intel Xeon).", "r²SCAN+rVV10 relaxation in VASP (40 atoms): 1,235 s on 32 vCPUs (AMD EPYC).", "PBEsol permittivity and Born charges by perturbation theory in VASP, 2 runs (40 atoms): 1,969 to 2,678 s each on 32 vCPUs (AMD EPYC).", "r²SCAN+rVV10 forces on displaced atoms in VASP, 4 runs (40 atoms): 915 to 3,188 s each on 32 vCPUs (AMD EPYC).", "r²SCAN+rVV10 relaxation under constant forces in VASP, 3 runs (40 atoms): 773 to 1,396 s each on 32 vCPUs (AMD EPYC).", "r²SCAN+rVV10 levels on a fine mesh in VASP (40 atoms): 678 s on 32 vCPUs (AMD EPYC).", "PBEsol relaxation under constant forces in VASP (40 atoms): 1,127 s on 32 vCPUs (AMD EPYC).", "PBEsol levels on a fine mesh in VASP, 2 runs (40 atoms): 542 to 865 s each on 32 vCPUs (AMD EPYC).", "LDA relaxation in VASP (40 atoms): 301 s on 32 vCPUs (Intel Xeon).", "LDA forces on displaced atoms in VASP, 3 runs (40 atoms): 549 to 1,487 s each on 32 vCPUs (AMD EPYC, Intel Xeon).", "LDA permittivity and Born charges by perturbation theory in VASP (40 atoms): 2,643 s on 32 vCPUs (AMD EPYC).", "LDA relaxation under constant forces in VASP (40 atoms): 286 s on 32 vCPUs (Intel Xeon).", "LDA levels on a fine mesh in VASP (40 atoms): 514 s on 32 vCPUs (AMD EPYC).", "HSE06 single point in VASP (40 atoms): 936 s on 32 vCPUs (Intel Xeon).", "dielectric-dependent hybrid single point in VASP (40 atoms): 939 s on 32 vCPUs (Intel Xeon)."]}